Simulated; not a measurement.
{"material": "amorphous SiO₂/largely crystalline HfO₂ with an oxide layer of 75% Y and 25% Rb", "family": "dipole layers between amorphous silica and largely crystalline hafnia", "design": {"dopant": "Y", "codopant": "Rb", "share": 25}, "added_cations_1e14_per_cm2": {"Rb": 1.81, "Y": 5.44}, "method": "Learned potentials made this structure. NEP89 quenched the two films, and PET-MAD relaxed them, and then, with every mass set to 25 u, melted the middle of the stack at 5000 K, held it at 3200 K for 4.5 ps, cooled it to 1400 K in 9 ps and then to 100 K, and relaxed it. r²SCAN at 500 eV (PAW, Γ point, dipole correction) then relaxed it for up to 12 steps, towards 0.12 eV/Å. Atoms tagged 0 stayed where the potentials put them, and those tagged 2 moved as one body. The undoped stacks' and crystalline oxides' values were calculated beforehand in the DFT code, with the same PAW files. A threshold shift is the vacuum step of a blank, which is the same stack with a layer of HfO₂, less this stack's.", "check_against_measurements": "This method missed its check: for six elements, differences between mean shifts were 0.32 V off, where 0.25 was allowed and predicting no change gives 0.44. That supports a large change's direction, and not its size. The other quantities are unchecked. No measured shift was compared for Rb. Measured with Y alone, in other stacks: −0.14 V for 0.1 nm of its oxide, and −0.22 V for 0.7 nm (Zheng et al., IEEE Transactions on Electron Devices, 2022).", "limits": "There is no silicon channel, gate metal or fixed charge, and the layer was put at the interface by hand. The potentials have no explicit long-range electrostatics. PET-MAD's energies favour large dipoles more than r²SCAN's do, so it probably exaggerates differences between layers. The slab's free faces can set its gap. The melt's height is fixed by an assumed volume for each oxide, which the added thickness mostly repeats.", "note": "This is one small glass. Its step scatters from glass to glass by 0.6 to 1.2 V, depending on the layer, so only the mean of many is a prediction. A state's shares are as the DFT code divides it among the atoms, and another division would give other shares.", "zero_of_the_shifts": "The blank only adds HfO₂ to HfO₂, which should shift nothing, yet its vacuum step lies 0.26 ± 0.05 V from that of the stack with no layer, for an unknown cause. So the zero of these shifts is unsure by about that much, and those from the blank were mostly more negative than the measured ones.", "threshold_shift_of_all_cells_V": {"mean": -1.014, "standard_error": 0.09, "cells": 125, "mean_from_the_stack_with_no_layer": -0.749}, "r2SCAN": {"vacuum_step_hafnia_less_silica_eV": -0.748, "slab_gap_eV": 4.286, "highest_filled_state_shares": {"Si": 0.0, "O": 0.93, "Hf": 0.03, "Y": 0.04, "Rb": 0.01}, "lowest_empty_state_shares": {"Si": 0.05, "O": 0.56, "Hf": 0.26, "Y": 0.11, "Rb": 0.03}, "threshold_shift_V": -1.169, "largest_force_left_eV_per_angstrom": 0.116, "dopants": {"Rb": {"effective_coordination_number": 4.77, "oxygen_bond_angstrom": 2.973, "share_of_its_oxygens_on_Si": 0.45, "share_of_its_oxygens_on_Hf": 0.55}, "Y": {"effective_coordination_number": 5.28, "oxygen_bond_angstrom": 2.239, "share_of_its_oxygens_on_Si": 0.24, "share_of_its_oxygens_on_Hf": 0.76}}, "Si_O_Si_bridges": 45, "oxygens_on_one_Si": 6, "O_O_bonds": 0}, "structure_from_the_learned_potentials": {"cell_angstrom": [10.5, 10.5, 29.0], "elements": "Si Si O O Si O Si O O O O O Si O O O Si O O O O Si O O Si O O O O O Si O O O O O O Si O O Si O O O Si O O O O O O Si O Si O O O Si O Si Si O Si Si Si Si Si O Si O Si O O O O Hf O Hf O O Hf O O Hf Hf Hf O Hf Hf O Hf O O O O O O O O Hf Hf O O O Hf Hf O Hf O O O O O Hf O O Hf Hf O O O Hf O O O O O Hf O O O Hf Hf O O O O Hf Hf Hf O O O O O Y O O O O Y Rb O O O O Y O Rb Y Y Y", "tags": "111011001010100101001111001110011000111011100111001000000111101000000110222122221111121121111222212122212212221121122211112111211122212211212121111111111111111111", "positions_angstrom": [[0.674, 7.595, 10.38], [10.44, 4.54, 11.236], [9.673, 7.678, 9.815], [8.092, 8.083, 7.674], [0.104, 2.368, 8.881], [7.4, 8.864, 12.934], [3.524, 4.917, 7.699], [3.116, 3.634, 6.755], [1.675, 8.199, 9.224], [4.098, 6.416, 5.207], [4.346, 3.615, 11.471], [0.769, 2.7, 5.778], [3.186, 1.06, 13.42], [2.774, 8.664, 6.177], [2.64, 6.227, 7.34], [7.828, 1.55, 9.546], [5.498, 5.743, 5.84], [0.238, 3.37, 10.154], [1.29, 6.825, 5.252], [4.812, 10.078, 5.771], [3.458, 8.868, 10.75], [4.574, 4.889, 10.507], [0.718, 6.013, 10.941], [4.354, 1.121, 12.239], [6.309, 0.128, 5.966], [5.06, 5.32, 7.346], [5.816, 8.577, 10.854], [4.237, 6.333, 11.129], [3.554, 4.638, 9.272], [6.863, 2.955, 7.409], [2.055, 2.389, 6.734], [5.417, 1.94, 9.666], [2.754, 2.44, 14.092], [10.346, 6.828, 7.593], [1.585, 2.335, 8.293], [8.13, 5.674, 8.687], [1.824, 0.166, 10.207], [8.913, 0.489, 10.146], [6.627, 2.497, 12.168], [6.619, 6.899, 5.784], [0.922, 10.371, 11.54], [10.087, 0.824, 9.042], [7.643, 6.937, 11.064], [3.594, 10.123, 8.207], [2.75, 7.057, 5.946], [8.756, 4.677, 11.094], [6.183, 4.867, 10.192], [8.134, 9.605, 10.426], [6.418, 1.572, 5.206], [9.166, 7.465, 5.352], [9.944, 0.59, 11.478], [3.431, 10.082, 6.6], [10.021, 4.987, 5.841], [7.791, 7.989, 6.066], [2.642, 0.963, 6.236], [6.151, 4.342, 5.232], [6.517, 0.387, 7.551], [4.497, 7.906, 11.505], [0.715, 8.708, 11.607], [2.701, 9.49, 9.488], [5.275, 2.244, 11.35], [9.66, 3.036, 7.762], [7.63, 5.546, 10.256], [9.029, 7.041, 8.513], [10.364, 6.546, 5.982], [6.956, 3.012, 5.776], [6.589, 1.735, 8.436], [8.534, 3.008, 5.379], [9.867, 3.431, 6.187], [0.117, 3.974, 12.727], [7.34, 8.527, 11.38], [7.341, 9.453, 5.513], [5.984, 7.426, 23.787], [8.376, 9.175, 21.78], [3.176, 0.425, 23.735], [2.639, 10.23, 16.523], [5.655, 2.176, 21.976], [9.793, 0.422, 22.266], [5.983, 0.426, 23.788], [3.127, 9.177, 21.778], [7.885, 8.659, 16.419], [1.784, 8.492, 16.337], [4.265, 3.985, 20.176], [0.166, 3.816, 18.352], [8.705, 5.372, 16.076], [7.128, 9.175, 23.365], [7.372, 6.349, 17.55], [7.845, 2.322, 19.652], [4.542, 7.426, 22.261], [6.806, 9.247, 18.103], [3.04, 8.924, 19.693], [4.376, 5.927, 17.895], [7.391, 10.329, 15.51], [5.655, 5.675, 21.975], [3.126, 2.177, 21.778], [0.734, 0.422, 23.791], [3.126, 5.679, 21.779], [1.041, 2.081, 19.11], [8.424, 3.927, 23.74], [8.226, 5.784, 19.581], [1.88, 5.673, 23.366], [5.984, 3.927, 23.789], [0.404, 9.174, 21.978], [1.61, 9.854, 18.599], [7.129, 5.675, 23.366], [1.879, 2.173, 23.366], [6.54, 1.88, 17.985], [7.128, 2.175, 23.366], [0.734, 3.924, 23.794], [3.175, 3.926, 23.734], [4.423, 7.436, 20.094], [1.946, 7.253, 19.376], [8.376, 2.177, 21.781], [5.667, 7.371, 18.148], [8.802, 5.552, 14.176], [3.176, 7.426, 23.737], [9.792, 7.423, 22.266], [4.543, 3.927, 22.262], [4.171, 0.316, 20.112], [9.766, 5.656, 18.154], [7.102, 4.123, 19.581], [3.311, 5.651, 19.544], [0.404, 5.674, 21.979], [9.131, 2.107, 14.387], [2.033, 4.392, 18.639], [7.323, 3.914, 15.579], [0.403, 2.174, 21.981], [5.482, 0.292, 18.524], [9.587, 3.896, 20.093], [3.809, 1.15, 17.623], [0.736, 7.423, 23.791], [1.881, 9.172, 23.365], [9.792, 3.923, 22.267], [9.562, 0.323, 20.104], [8.425, 7.426, 23.74], [8.425, 0.424, 23.738], [6.938, 0.429, 20.029], [8.163, 9.178, 19.749], [4.543, 0.427, 22.263], [0.045, 0.587, 18.319], [5.654, 9.176, 21.975], [9.311, 9.39, 17.905], [8.376, 5.678, 21.781], [4.42, 8.004, 13.092], [9.529, 7.57, 20.063], [3.121, 2.319, 19.449], [10.358, 4.018, 16.279], [9.401, 7.407, 16.065], [0.999, 0.917, 16.403], [6.969, 7.399, 19.809], [0.643, 2.661, 14.647], [4.707, 5.131, 15.188], [1.746, 0.398, 12.843], [4.213, 9.059, 17.984], [9.163, 2.166, 17.99], [3.68, 0.027, 14.652], [0.377, 7.7, 17.87], [6.053, 7.941, 15.937], [0.675, 7.212, 13.958], [5.697, 9.32, 14.201], [7.848, 1.921, 16.15], [8.202, 3.67, 13.249]]}, "structure_after_r2SCAN": {"cell_angstrom": [10.5, 10.5, 29.0], "elements": "Si Si O O Si O Si O O O O O Si O O O Si O O O O Si O O Si O O O O O Si O O O O O O Si O O Si O O O Si O O O O O O Si O Si O O O Si O Si Si O Si Si Si Si Si O Si O Si O O O O Hf O Hf O O Hf O O Hf Hf Hf O Hf Hf O Hf O O O O O O O O Hf Hf O O O Hf Hf O Hf O O O O O Hf O O Hf Hf O O O Hf O O O O O Hf O O O Hf Hf O O O O Hf Hf Hf O O O O O Y O O O O Y Rb O O O O Y O Rb Y Y Y", "tags": "111011001010100101001111001110011000111011100111001000000111101000000110222122221111121121111222212122212212221121122211112111211122212211212121111111111111111111", "positions_angstrom": [[0.694, 7.599, 10.312], [10.468, 4.554, 11.132], [9.683, 7.711, 9.794], [8.092, 8.083, 7.674], [0.096, 2.33, 8.855], [7.337, 8.981, 12.724], [3.524, 4.917, 7.699], [3.116, 3.634, 6.755], [1.688, 8.212, 9.161], [4.098, 6.416, 5.207], [4.346, 3.62, 11.453], [0.769, 2.7, 5.778], [3.16, 1.135, 13.23], [2.774, 8.664, 6.177], [2.64, 6.227, 7.34], [7.824, 1.58, 9.538], [5.498, 5.743, 5.84], [0.237, 3.298, 10.144], [1.29, 6.825, 5.252], [4.812, 10.078, 5.771], [3.438, 8.923, 10.741], [4.548, 4.877, 10.472], [0.758, 6.0, 10.789], [4.34, 1.096, 12.072], [6.309, 0.128, 5.966], [5.06, 5.32, 7.346], [5.786, 8.449, 10.629], [4.126, 6.324, 11.023], [3.536, 4.569, 9.249], [6.863, 2.955, 7.409], [2.055, 2.389, 6.734], [5.401, 1.963, 9.606], [2.811, 2.546, 13.862], [10.346, 6.828, 7.593], [1.585, 2.335, 8.293], [8.13, 5.674, 8.687], [1.776, 0.176, 10.137], [8.883, 0.456, 10.051], [6.619, 2.487, 12.09], [6.619, 6.899, 5.784], [0.882, 10.359, 11.466], [10.053, 0.787, 8.945], [7.671, 6.931, 11.03], [3.594, 10.123, 8.207], [2.75, 7.057, 5.946], [8.789, 4.673, 10.983], [6.162, 4.888, 10.191], [8.061, 9.584, 10.22], [6.418, 1.572, 5.206], [9.166, 7.465, 5.352], [9.882, 0.511, 11.388], [3.431, 10.082, 6.6], [10.021, 4.987, 5.841], [7.791, 7.989, 6.066], [2.642, 0.963, 6.236], [6.151, 4.342, 5.232], [6.517, 0.387, 7.551], [4.475, 7.878, 11.388], [0.75, 8.694, 11.556], [2.686, 9.507, 9.461], [5.271, 2.254, 11.274], [9.66, 3.036, 7.762], [7.621, 5.546, 10.229], [9.029, 7.041, 8.513], [10.364, 6.546, 5.982], [6.956, 3.012, 5.776], [6.589, 1.735, 8.436], [8.534, 3.008, 5.379], [9.867, 3.431, 6.187], [0.187, 4.063, 12.629], [7.296, 8.523, 11.209], [7.341, 9.453, 5.513], [5.982, 7.625, 23.361], [8.374, 9.374, 21.354], [3.174, 0.624, 23.308], [2.621, 10.308, 16.241], [5.653, 2.374, 21.55], [9.791, 0.62, 21.839], [5.981, 0.625, 23.361], [3.125, 9.375, 21.351], [7.895, 8.816, 16.029], [1.784, 8.571, 16.019], [4.266, 4.178, 19.748], [0.171, 3.994, 17.956], [8.721, 5.544, 15.711], [7.126, 9.374, 22.938], [7.384, 6.526, 17.146], [7.849, 2.507, 19.258], [4.54, 7.624, 21.834], [6.786, 9.428, 17.705], [3.039, 9.094, 19.303], [4.372, 6.105, 17.467], [7.3, 10.483, 15.164], [5.653, 5.874, 21.549], [3.124, 2.375, 21.352], [0.732, 0.621, 23.364], [3.124, 5.877, 21.352], [1.046, 2.264, 18.682], [8.422, 4.125, 23.313], [8.222, 5.968, 19.179], [1.878, 5.871, 22.939], [5.981, 4.125, 23.363], [0.402, 9.373, 21.551], [1.587, 10.024, 18.244], [7.127, 5.873, 22.939], [1.877, 2.372, 22.939], [6.515, 2.083, 17.618], [7.126, 2.373, 22.939], [0.732, 4.122, 23.367], [3.173, 4.124, 23.307], [4.435, 7.629, 19.659], [1.951, 7.432, 19.0], [8.374, 2.375, 21.355], [5.661, 7.545, 17.724], [8.783, 5.716, 13.822], [3.174, 7.624, 23.31], [9.79, 7.622, 21.839], [4.541, 4.125, 21.835], [4.169, 0.5, 19.697], [9.769, 5.833, 17.767], [7.11, 4.31, 19.176], [3.313, 5.833, 19.122], [0.402, 5.872, 21.552], [9.152, 2.16, 14.123], [2.03, 4.587, 18.227], [7.358, 4.042, 15.222], [0.401, 2.372, 21.554], [5.473, 0.475, 18.122], [9.587, 4.078, 19.683], [3.798, 1.326, 17.227], [0.734, 7.622, 23.364], [1.878, 9.371, 22.938], [9.79, 4.122, 21.84], [9.542, 0.53, 19.691], [8.423, 7.624, 23.314], [8.423, 0.623, 23.312], [6.922, 0.613, 19.628], [8.14, 9.37, 19.338], [4.541, 0.626, 21.836], [0.031, 0.769, 17.919], [5.652, 9.375, 21.548], [9.285, 9.588, 17.485], [8.374, 5.876, 21.354], [4.456, 7.958, 12.971], [9.534, 7.775, 19.634], [3.123, 2.506, 19.034], [10.393, 4.199, 15.891], [9.412, 7.57, 15.69], [0.982, 1.008, 16.038], [6.976, 7.582, 19.395], [0.669, 2.695, 14.405], [4.701, 5.099, 14.845], [1.683, 0.503, 12.728], [4.178, 9.253, 17.558], [9.158, 2.348, 17.585], [3.658, 0.09, 14.419], [0.343, 7.861, 17.544], [6.037, 8.1, 15.615], [0.915, 7.079, 13.795], [5.633, 9.469, 13.939], [7.801, 2.032, 15.811], [8.204, 3.743, 13.067]]}, "run_times": ["melt and quench of 2 cells with the learned potential PET-MAD, 64 runs (162 atoms): 2,376 to 4,956 s each on 4 vCPUs (AMD EPYC, Intel Xeon).", "r²SCAN relaxation, 126 runs (162 atoms): 130 to 880 s each on 16 vCPUs (AMD EPYC, Intel Xeon).", "HSE06 single point, 4 runs (162 atoms): 788 to 1,684 s each on 16 vCPUs (Intel Xeon)."]}